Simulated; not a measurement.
{"formula": "In2TeSe", "space_group": "P-6m2", "property": "surface energy and band edges", "of": {"face": "(0 0 0 1)", "terminations": ["Te, with In at 1.46 Å beneath it as cut", "Se, with In at 1.18 Å beneath it as cut"]}, "method": {"name": "r²SCAN+rVV10 on a slab, with HSE06 for the band edges that are marked so", "program": "dft", "known_error": "In our tests on ten faces, ionisation energies were on average 0.4 eV off in HSE06 and 0.8 in r²SCAN, and up to 1.1 and 1.7 too low (MgO), and seven faces' affinities 0.3 and 0.4 eV off on average, and up to 0.9 and 1.2; the surface energy is untested."}, "notes": ["Those differ slightly, which adds to the error of any difference between the runs, and can by itself fail a check.", "Layers, chains or molecules can stay where the learned potential left them, with forces under the limit, so the outer atoms' moves are unsure.", "The cut breaks no bond between nearest neighbours.", "The slab's two sides differ, so its energy and stress are their means, and any pair of numbers is in the order of the terminations.", "The slab is bare and stoichiometric. A learned potential (PET-OMat) chose its cut and starting positions, from which r²SCAN+rVV10 relaxed it, with its middle held. A reconstruction may have been missed.", "The values leave out spin–orbit coupling."], "caution": "The crystal's structure or ground state is in some doubt; see the notes after the results.", "structure": {"cell": {"a": 4.169, "c": 17.249}, "sites": [["In", "2g", 0, 0, 0.0803], ["In", "2h", "1/3", "2/3", 0.419], ["Te", "2i", "2/3", "1/3", 0.1647], ["Se", "2g", 0, 0, 0.3504]], "relaxed_in": "r²SCAN+rVV10", "starting_structure": "a calculated one, made by putting other elements into a structure from the Materials Project or the Crystallography Open Database and relaxing it with the learned potential PET-OMat", "slab": {"atoms": 16, "thickness_A": 34.5, "surface_cell": {"a": 4.17, "b": 4.17, "gamma": 120.0}}}, "values": {"mean_surface_energy_J_per_m2": 0.13, "cleavage_energy_meV_per_A2": 15.8, "ionisation_energy_eV": [5.09, 5.24], "electron_affinity_eV": [4.69, 4.84], "ionisation_energy_hse06_eV": [5.28, 5.39], "electron_affinity_hse06_eV": [4.58, 4.68], "mean_tensile_surface_stress_averaged_over_directions_N_per_m": 0.1, "outer_atoms_move_out_from_slab_middle_A": [{"Te": 0.0}, {"Se": 0.0}]}, "ground_state": {"method": "r²SCAN+rVV10", "program": "dft", "energy_above_hull_meV_per_atom": 19, "magnetic_order": "none"}, "notes_on_the_results": {"notes": ["The remaining notes are on the crystal's structure and ground state.", "In r²SCAN+rVV10, a gap as narrow as this crystal's is often half the real one, or less."]}, "run_times": {"this_property": ["The learned potential PET-OMat, first guess at the structure, which DFT may not use (8 atoms): 9 s on 4 vCPUs (Intel Xeon).", "The learned potential PET-OMat, screening and relaxations of candidate slabs (at most 128 atoms, 14 faces): 6.5 min on 16 vCPUs (AMD EPYC).", "r²SCAN+rVV10 single point, 5 runs: from 8 s (8 atoms, 16 k-points, cell with vacuum) to 36 s (16 atoms, 49 k-points, cell with vacuum) on 4 vCPUs, summing to 1.8 min.", "r²SCAN+rVV10 relaxation in a fixed cell (8 atoms, 36 k-points, cell with vacuum, 4 steps): 13 s on 4 vCPUs (AMD EPYC 9R45).", "r²SCAN+rVV10 relaxation in a fixed cell (16 atoms, 36 k-points, cell with vacuum, 2 steps): 12 s on 16 vCPUs (AMD EPYC).", "r²SCAN+rVV10 single point with band energies (16 atoms, 49 k-points, bands at 16 k-points, cell with vacuum): 18 s on 16 vCPUs (AMD EPYC).", "r²SCAN+rVV10 single point with band energies (8 atoms, 98 k-points, bands at 1 k-point): 13 s on 4 vCPUs (AMD EPYC).", "HSE06 single point (8 atoms, 98 k-points): 28 s on 16 vCPUs (AMD EPYC).", "HSE06 single point (8 atoms, 16 k-points, cell with vacuum): 35 s on 16 vCPUs (AMD EPYC).", "Together these used 2.3 vCPU-hours."]}}